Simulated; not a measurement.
{"subject": "Diffusion of Ni in place of Rh, with one Rh vacancy, along the Σ5 (310)[001] symmetric tilt boundary of RhAl (CsCl type)", "series": ["Vacancies, alone or with a guest, diffusing along the Σ5 (310)[001] symmetric tilt boundary of RhAl (CsCl type), in which the moving element changes", "Diffusion of Ni in place of Rh, with one Rh vacancy, along grain boundaries of RhAl (CsCl type), in which the boundary changes"], "method": "Plane-wave PAW r²SCAN, at a cutoff of 480 eV, with no spin–orbit coupling, zero-point energy, tunnelling or entropy. The periodic cell has 156 sites and one defect, 8.9 Å from its images. Its size is fixed, as are the atoms at its second boundary, 12.7 Å away. The perfect crystal's cell has 128 sites, and meshes that are about as dense. A learned potential proposed the defect's forms and the hops between them, some of several atoms at once, within about 4.5 Å of the boundary. An optimiser of ours then relaxed on r²SCAN's forces the forms that might be lowest, and the forms and saddles of the lowest routes, aiming at 0.03 eV/Å, on 5 k-points and with a Gaussian smearing of 0.25 eV. It passed by those of the host's hops that the potential, corrected by the case's DFT results, put about 0.3 eV or more under their route's top. Hops in which atoms pass from site to site in a ring round the cell, or that take an antisite about half its width from the rest of the defect, were left out. Each relaxed hop was traced from end to end, in steps that move no atom by more than about 1 Å, so a short one may have no points but its ends and its top. No frequencies were calculated. Each energy is a single point on 27 k-points, with a search for lower electronic states, extrapolated from a smearing of 0.15 eV. There the program solves a few k-points and interpolates to the rest, and the search's trials take a coarser mesh. The other methods are such single points on r²SCAN's deciding structures, on 27 k-points, scaled to their own volume of RhAl: PBEsol (360 eV, lengths × 0.9977) and RPBE (360 eV, lengths × 1.0142). Lengths, charges and moments are r²SCAN's. A route is a chain of hops that carries Ni on without end, at least partly along the named direction, and its migration barrier is its highest point over that defect's lowest form. A guest and its vacancy or extra atom travel together, within about half the cell's width, so routes on which they part are left out. Of the host's atoms only Rh was sent from site to site, so forms and routes with antisites weren't sought, though any that turned up count. They could raise or lower the barrier. Each migration barrier counts from the lowest state in its own cell, so where the boundary binds the mover it can have a higher one than the crystal and still carry more.", "known_errors": "In random cases without a gap, a second search, twice as hard and on another potential, changed the easiest direction's value by 0.03 eV on average (2% of the mean value), and by over 0.1 eV in 4 of 32, and the other direction's by 0.02 eV on average (1% of the mean value), and by over 0.1 eV in 3 of 32. In tests, mostly of metals' grain boundaries, a new search in a cell of about twice the area changed the easiest direction's value by 0.15 eV on average (8% of the mean value), and by over 0.1 eV in 7 of 12, and the other direction's by 0.13 eV on average (6% of the mean value), and by over 0.1 eV in 3 of 11. One ordered boundary or interface at 0 K isn't a real one, which is more disordered and has many routes. ", "lab_check": "Too few measurements could be compared to pass or fail our migration barriers in conducting compounds. The mean error of r²SCAN was 1.56 eV for 3 loosely measured activation energies of guests in films of TiN (205% of their size, with all of ours too high). Such measurements disagree widely, and a film may have open gaps between its grains.", "clean_boundary": {"method": "r²SCAN", "crystal": "CsCl type", "sigma": 5, "disorientation_deg": 36.87, "energy_J_m2": 1.503, "excess_volume_A": 0.47, "work_of_separation_J_m2": 3.5, "roomiest_hole_radius_A": 2.24, "roomiest_hole_radius_in_the_bulk_A": 1.67, "repeat_in_coincidence_cells": 1, "found_by": "A search of 1,000 trials on interatomic potentials, ranked by the learned PET-MAD, varied the grains' slide, the boundary's number of atoms and its repeat, at the crystal's composition. r²SCAN relaxed the lowest candidates, and this is the lowest of those that ended soundly, or the simplest that ties with it."}, "in_the_perfect_crystal": [{"defect": "Ni in place of Rh, with one Rh vacancy", "searched": {"PET-MAD": {"starts": 20, "forms": 4, "paths": 14}, "r²SCAN": {"forms": 4, "paths": 2, "further_tops_looked_at": 1}}, "forms": [{"form": "A", "Ni": {"neighbours_A": {"Al": [2.52, 2.52, 2.52, 2.52, 2.55, 2.55, 2.55, 2.55], "Rh": [2.9, 2.95, 2.95, 2.95, 2.95]}, "next_atom_beyond_those_A": 4.17, "Voronoi_volume_A3": 12.7, "from_the_nearest_Rh_site_A": 0.05, "Bader_charge_e": -1.66, "moment_muB": 0.0}, "emptiest_Rh_site_before_it_was_emptied": {"neighbours_A": {"Al": [2.58, 2.58, 2.58, 2.58, 2.58, 2.58, 2.58, 2.58], "Rh": [2.98, 2.98, 2.98, 2.98, 2.98, 2.98]}, "next_atom_beyond_those_A": 4.21, "Voronoi_volume_A3": 13.2}, "nearest_atom_to_that_site_now_A": 2.47, "Ni_to_that_A": 3.03, "over_the_lowest_form_eV": {"r²SCAN": 0.0}}, {"form": "B", "Ni": {"neighbours_A": {"Al": [2.55, 2.55, 2.55, 2.55, 2.56, 2.56, 2.57, 2.57], "Rh": [2.95, 2.95, 2.95, 2.95, 2.99, 2.99]}, "next_atom_beyond_those_A": 4.19, "Voronoi_volume_A3": 12.9, "from_the_nearest_Rh_site_A": 0.03, "Bader_charge_e": -1.16, "moment_muB": 0.0}, "emptiest_Rh_site_before_it_was_emptied": {"neighbours_A": {"Al": [2.58, 2.58, 2.58, 2.58, 2.58, 2.58, 2.58, 2.58], "Rh": [2.98, 2.98, 2.98, 2.98, 2.98, 2.98]}, "next_atom_beyond_those_A": 4.21, "Voronoi_volume_A3": 13.2}, "nearest_atom_to_that_site_now_A": 2.46, "Ni_to_that_A": 4.19, "over_the_lowest_form_eV": {"r²SCAN": 0.14}}], "main_hops": [{"hop": 1, "between_forms": ["A", "A"], "atoms_that_move_A": [["Ni", 3.07]], "Ni_at_the_top": {"neighbours_A": {"Al": [2.26, 2.26, 2.26, 2.26]}, "next_atom_beyond_those_A": 3.31, "Voronoi_volume_A3": 16.2, "Bader_charge_e": -1.3, "moment_muB": 0.0}, "top_over_its_two_ends_eV": {"r²SCAN": [3.06, 3.06]}, "top_over_the_lowest_form_eV": {"r²SCAN": 3.06}}, {"hop": 2, "between_forms": ["A", "B"], "atoms_that_move_A": [["Rh", 3.03]], "Rh_at_the_top": {"neighbours_A": {"Al": [2.31, 2.31, 2.32, 2.33]}, "next_atom_beyond_those_A": 3.29, "Voronoi_volume_A3": 16.8, "Bader_charge_e": -1.77, "moment_muB": -0.0}, "top_over_its_two_ends_eV": {"r²SCAN": [3.65, 3.51]}, "top_over_the_lowest_form_eV": {"r²SCAN": 3.65}}], "lowest_route_in_any_direction": {"hops_in_a_repeat": 5, "repeat_A": 2.98, "highest_hop": 2, "migration_barrier_eV": {"r²SCAN": 3.65, "PBEsol": 3.58, "RPBE": 3.2}}}], "at_the_boundary": [{"defect": "Ni in place of Rh, with one Rh vacancy", "searched": {"PET-MAD": {"starts": 91, "forms": 77, "paths": 243}, "r²SCAN": {"forms": 10, "paths": 6, "further_tops_looked_at": 1}}, "forms": [{"form": "A", "Ni": {"height_A": 1.34, "neighbours_A": {"Al": [2.4, 2.41, 2.47, 2.48, 2.66, 2.66], "Rh": [2.49, 2.79, 2.81, 2.92]}, "next_atom_beyond_those_A": 3.37, "Voronoi_volume_A3": 13.6, "from_the_nearest_Rh_site_A": 0.07, "moment_muB": 0.0}, "emptiest_Rh_site_before_it_was_emptied": {"height_A": 1.29, "neighbours_A": {"Al": [2.47, 2.47, 2.51, 2.51, 2.69, 2.69], "Rh": [2.59, 2.89, 2.92, 2.98, 2.98]}, "next_atom_beyond_those_A": 3.3, "Voronoi_volume_A3": 14.3}, "nearest_atom_to_that_site_now_A": 2.37, "Ni_to_that_A": 3.02, "over_the_lowest_form_eV": {"r²SCAN": 0.0}}, {"form": "B", "Ni": {"height_A": 1.3, "neighbours_A": {"Al": [2.41, 2.43, 2.49, 2.5, 2.66, 2.69], "Rh": [2.48, 2.83, 2.84, 2.93, 2.96]}, "next_atom_beyond_those_A": 3.34, "Voronoi_volume_A3": 13.5, "from_the_nearest_Rh_site_A": 0.03, "moment_muB": 0.0}, "emptiest_Rh_site_before_it_was_emptied": {"height_A": 1.29, "neighbours_A": {"Al": [2.47, 2.47, 2.51, 2.51, 2.69, 2.69], "Rh": [2.59, 2.89, 2.92, 2.98, 2.98]}, "next_atom_beyond_those_A": 3.3, "Voronoi_volume_A3": 14.3}, "nearest_atom_to_that_site_now_A": 2.33, "Ni_to_that_A": 3.95, "over_the_lowest_form_eV": {"r²SCAN": 0.1}}, {"form": "C", "Ni": {"height_A": 1.22, "neighbours_A": {"Al": [2.46, 2.46, 2.53, 2.53, 2.6, 2.6], "Rh": [2.82, 2.93, 2.93, 2.94]}, "next_atom_beyond_those_A": 3.36, "Voronoi_volume_A3": 16.3, "from_the_nearest_Rh_site_A": 0.09, "moment_muB": 0.0}, "emptiest_Rh_site_before_it_was_emptied": {"height_A": 1.29, "neighbours_A": {"Al": [2.47, 2.47, 2.51, 2.51, 2.69, 2.69], "Rh": [2.59, 2.89, 2.92, 2.98, 2.98]}, "next_atom_beyond_those_A": 3.3, "Voronoi_volume_A3": 14.3}, "nearest_atom_to_that_site_now_A": 2.36, "Ni_to_that_A": 2.51, "over_the_lowest_form_eV": {"r²SCAN": 0.4}}, {"form": "D", "Ni": {"height_A": 3.1, "neighbours_A": {"Al": [2.44, 2.44, 2.48, 2.5, 2.57, 2.59, 2.62, 2.62], "Rh": [2.88, 2.92, 2.92, 2.99]}, "next_atom_beyond_those_A": 3.21, "Voronoi_volume_A3": 12.8, "from_the_nearest_Rh_site_A": 0.05, "moment_muB": 0.0}, "emptiest_Rh_site_before_it_was_emptied": {"height_A": 3.06, "neighbours_A": {"Al": [2.5, 2.5, 2.57, 2.57, 2.62, 2.62, 2.64, 2.64], "Rh": [2.92, 2.98, 2.98, 2.98, 3.02, 3.15]}, "next_atom_beyond_those_A": 4.17, "Voronoi_volume_A3": 13.3}, "nearest_atom_to_that_site_now_A": 2.29, "Ni_to_that_A": 3.0, "over_the_lowest_form_eV": {"r²SCAN": 0.78}}, {"form": "E", "Ni": {"height_A": 3.14, "neighbours_A": {"Al": [2.46, 2.48, 2.5, 2.5, 2.56, 2.58, 2.65, 2.66], "Rh": [2.88, 2.89, 2.96, 2.96, 3.02]}, "next_atom_beyond_those_A": 3.28, "Voronoi_volume_A3": 12.8, "from_the_nearest_Rh_site_A": 0.09, "moment_muB": -0.0}, "emptiest_Rh_site_before_it_was_emptied": {"height_A": 2.08, "neighbours_A": {"Al": [2.53, 2.53, 2.57, 2.57, 2.61, 2.61, 2.73, 2.73], "Rh": [2.89, 2.98, 2.98, 3.02, 3.04]}, "next_atom_beyond_those_A": 4.15, "Voronoi_volume_A3": 13.9}, "nearest_atom_to_that_site_now_A": 2.49, "Ni_to_that_A": 4.26, "over_the_lowest_form_eV": {"r²SCAN": 1.06}}, {"form": "F", "Ni": {"height_A": 2.53, "neighbours_A": {"Rh": [2.33, 2.64, 2.88, 2.95], "Al": [2.34, 2.35, 2.43, 2.44, 2.71, 2.79]}, "next_atom_beyond_those_A": 3.32, "Voronoi_volume_A3": 13.1, "from_the_nearest_Rh_site_A": 0.45, "moment_muB": 0.0}, "emptiest_Rh_site_before_it_was_emptied": {"height_A": 3.06, "neighbours_A": {"Al": [2.5, 2.5, 2.57, 2.57, 2.62, 2.62, 2.64, 2.64], "Rh": [2.92, 2.98, 2.98, 2.98, 3.02, 3.15]}, "next_atom_beyond_those_A": 4.17, "Voronoi_volume_A3": 13.3}, "nearest_atom_to_that_site_now_A": 2.24, "Ni_to_that_A": 2.89, "host_atoms_well_off_their_sites": 1, "over_the_lowest_form_eV": {"r²SCAN": 2.38}}], "main_hops": [{"hop": 1, "between_forms": ["A", "A"], "atoms_that_move_A": [["Ni", 3.05]], "Ni_at_the_top": {"height_A": 1.03, "neighbours_A": {"Al": [2.28, 2.29, 2.36], "Rh": [2.6, 2.61]}, "next_atom_beyond_those_A": 3.24, "Voronoi_volume_A3": 16.9, "moment_muB": -0.0}, "top_over_its_two_ends_eV": {"r²SCAN": [1.65, 1.65]}, "top_over_the_lowest_form_eV": {"r²SCAN": 1.65}}, {"hop": 2, "between_forms": ["B", "C"], "atoms_that_move_A": [["Rh", 2.94]], "Rh_at_the_top": {"height_A": 1.05, "neighbours_A": {"Al": [2.32, 2.33, 2.44], "Rh": [2.66], "Ni": [2.72]}, "next_atom_beyond_those_A": 3.24, "Voronoi_volume_A3": 17.7, "moment_muB": 0.0}, "top_over_its_two_ends_eV": {"r²SCAN": [2.08, 1.78]}, "top_over_the_lowest_form_eV": {"r²SCAN": 2.18}}, {"hop": 3, "between_forms": ["F", "E"], "atoms_that_move_A": [["Ni", 2.9], ["Rh", 1.9]], "Ni_at_the_top": {"height_A": 2.92, "neighbours_A": {"Al": [2.15, 2.2, 2.34, 2.35], "Rh": [2.5]}, "next_atom_beyond_those_A": 2.95, "Voronoi_volume_A3": 14.7, "moment_muB": 0.0}, "top_over_its_two_ends_eV": {"r²SCAN": [1.63, 2.95]}, "top_over_the_lowest_form_eV": {"r²SCAN": 4.01}}, {"hop": 4, "between_forms": ["D", "E"], "atoms_that_move_A": [["Rh", 3.08]], "Rh_at_the_top": {"height_A": 2.62, "neighbours_A": {"Al": [2.32, 2.33, 2.34, 2.35]}, "next_atom_beyond_those_A": 3.27, "Voronoi_volume_A3": 17.8, "moment_muB": -0.0}, "top_over_its_two_ends_eV": {"r²SCAN": [3.67, 3.39]}, "top_over_the_lowest_form_eV": {"r²SCAN": 4.45}}], "lowest_route_along_[001]": {"hops_in_a_repeat": 5, "repeat_A": {"[001]": 2.98, "[1-30]": 0.0}, "highest_hop": 2, "migration_barrier_eV": {"r²SCAN": 2.18, "PBEsol": 2.18, "RPBE": 1.91}}, "lowest_route_along_[1-30]": {"hops_in_a_repeat": 15, "repeat_A": {"[001]": 0.0, "[1-30]": 9.42}, "highest_hop": 4, "migration_barrier_eV": {"r²SCAN": 4.45, "PBEsol": 4.45, "RPBE": 4.02}}}], "result": {"in the perfect crystal": {"migration_barrier_eV": {"r²SCAN": 3.65, "PBEsol": 3.58, "RPBE": 3.2}}, "along [001]": {"migration_barrier_eV": {"r²SCAN": 2.18, "PBEsol": 2.18, "RPBE": 1.91}}, "along [1-30]": {"migration_barrier_eV": {"r²SCAN": 4.45, "PBEsol": 4.45, "RPBE": 4.02}}, "segregation_energy_eV_negative_if_bound": {"r²SCAN": -0.8, "PBEsol": -0.82, "RPBE": -0.75}, "easiest_top_over_the_lowest_state_in_the_perfect_crystal_eV": {"r²SCAN": 1.38, "PBEsol": 1.36, "RPBE": 1.15}, "easiest_direction_less_the_perfect_crystal_eV": {"r²SCAN": -1.47, "PBEsol": -1.4, "RPBE": -1.3}, "agreement": "The methods agree on the sign. In r²SCAN, PBEsol and RPBE the migration barrier is lower along the boundary. They span 0.17 eV, or 12% of the largest.", "with_the_segregation_energy_counted": {"about": "That difference plus the segregation energy is the change in the activation energy of the flux that this defect carries, while it's dilute and in equilibrium with the perfect crystal. A strongly bound one soon fills its sites, and then gains less. Another defect may carry more.", "easiest_direction_less_the_perfect_crystal_eV": {"r²SCAN": -2.27, "PBEsol": -2.22, "RPBE": -2.05}, "agreement": "The methods agree on the sign. In r²SCAN, PBEsol and RPBE that flux has a lower activation energy along the boundary. They span 0.22 eV, or 10% of the largest."}, "log10_rates": {"about": "The common logarithm of (kT/h) exp(−E/kT), per second, with that migration barrier as E. The prefactor is assumed, and entropies and correlation are left out, so it may be off by a few powers of ten. It's for a defect that is already there.", "at_100_C": {"easiest direction": {"r²SCAN": -16.6, "PBEsol": -16.6, "RPBE": -12.9, "spread": 3.7}, "perfect crystal": {"r²SCAN": -36.4, "PBEsol": -35.5, "RPBE": -30.3, "spread": 6.1}}, "at_400_C": {"easiest direction": {"r²SCAN": -3.2, "PBEsol": -3.2, "RPBE": -1.2, "spread": 2.0}, "perfect crystal": {"r²SCAN": -14.2, "PBEsol": -13.7, "RPBE": -10.8, "spread": 3.4}}}}, "structures": {"of": "Ni in place of Rh, with one Rh vacancy, at the boundary, relaxed in r²SCAN", "cell_A": [[8.9356, 0.0, 0.0], [0.0, 9.419, 0.0], [0.0, 0.0, 25.4271]], "boundary_at_z_A": 12.71, "symbols": "Al Al Al Al Al Al Al Al Al Al Al Al Al Al Al Rh Rh Rh Rh Rh Rh Rh Rh Rh Al Al Al Al Al Al Al Al Al Al Al Al Al Al Al Al Al Al Al Al Al Al Al Al Al Al Al Al Al Al Al Al Al Al Al Al Al Al Al Al Al Al Al Al Al Al Al Al Al Al Al Al Al Al Al Al Al Al Al Al Al Al Al Rh Rh Rh Rh Rh Rh Rh Rh Rh Rh Rh Rh Rh Rh Rh Rh Rh Rh Rh Rh Rh Rh Rh Rh Rh Rh Rh Rh Rh Rh Rh Rh Rh Rh Rh Rh Rh Rh Rh Rh Rh Rh Rh Rh Rh Rh Rh Rh Rh Rh Rh Rh Rh Rh Rh Rh Rh Rh Rh Rh Rh Rh Rh Rh Rh Rh Rh Ni", "lowest_form_A": [[1.49, 8.92, 0.0], [1.49, 6.07, 1.3], [1.49, 3.24, 1.94], [1.49, 3.24, 23.49], [1.49, 6.07, 24.12], [4.47, 8.92, 0.0], [4.47, 6.07, 1.3], [4.47, 3.24, 1.94], [4.47, 3.24, 23.49], [4.47, 6.07, 24.12], [7.45, 8.92, 0.0], [7.45, 6.07, 1.3], [7.45, 3.24, 1.94], [7.45, 3.24, 23.49], [7.45, 6.07, 24.12], [0.0, 4.36, 0.0], [0.0, 1.32, 1.29], [0.0, 1.32, 24.13], [2.98, 4.36, 0.0], [2.98, 1.32, 1.29], [2.98, 1.32, 24.13], [5.96, 4.36, 0.0], [5.96, 1.32, 1.29], [5.96, 1.32, 24.13], [1.49, 0.45, 3.07], [1.49, 7.07, 3.98], [1.49, 4.22, 4.97], [1.49, 1.43, 5.9], [1.49, 8.02, 6.88], [1.49, 5.24, 7.79], [1.49, 2.38, 8.76], [1.53, 8.97, 9.76], [1.5, 6.27, 10.89], [1.49, 3.35, 11.41], [1.5, 0.47, 12.66], [1.48, 3.32, 14.01], [1.5, 6.17, 14.61], [1.51, 8.93, 15.66], [1.49, 2.33, 16.66], [1.49, 5.2, 17.64], [1.49, 7.98, 18.55], [1.49, 1.4, 19.53], [1.49, 4.2, 20.46], [1.49, 7.05, 21.44], [1.49, 0.45, 22.36], [4.47, 0.45, 3.07], [4.47, 7.07, 3.98], [4.47, 4.22, 4.96], [4.46, 1.43, 5.9], [4.46, 8.01, 6.88], [4.46, 5.24, 7.79], [4.46, 2.38, 8.76], [4.42, 8.96, 9.75], [4.43, 6.24, 10.85], [4.46, 3.36, 11.41], [4.44, 0.5, 12.69], [4.49, 3.32, 14.01], [4.46, 6.17, 14.62], [4.44, 8.94, 15.7], [4.47, 2.33, 16.66], [4.47, 5.2, 17.64], [4.47, 7.99, 18.56], [4.47, 1.4, 19.53], [4.47, 4.2, 20.46], [4.47, 7.05, 21.44], [4.47, 0.45, 22.36], [7.45, 0.46, 3.07], [7.45, 7.07, 3.98], [7.44, 4.22, 4.97], [7.44, 1.43, 5.9], [7.44, 8.02, 6.88], [7.45, 5.24, 7.8], [7.44, 2.38, 8.76], [7.44, 9.0, 9.66], [7.47, 6.2, 10.81], [7.45, 3.35, 11.41], [7.46, 0.52, 12.71], [7.44, 3.33, 14.01], [7.45, 6.17, 14.64], [7.47, 8.94, 15.72], [7.45, 2.34, 16.67], [7.45, 5.2, 17.64], [7.45, 7.99, 18.56], [7.45, 1.4, 19.52], [7.45, 4.2, 20.46], [7.45, 7.05, 21.44], [7.45, 0.45, 22.36], [0.0, 7.97, 2.09], [-0.0, 5.11, 3.07], [-0.0, 2.36, 4.04], [-0.0, 8.94, 4.98], [0.0, 6.14, 5.9], [-0.0, 3.32, 6.88], [0.0, 0.5, 7.79], [0.01, 7.1, 8.78], [0.0, 4.34, 9.68], [0.01, 1.43, 10.65], [0.0, 5.05, 12.72], [0.01, 8.06, 13.86], [0.0, 1.43, 14.77], [0.0, 4.29, 15.75], [0.01, 7.05, 16.68], [0.01, 0.46, 17.63], [0.0, 3.29, 18.55], [0.0, 6.1, 19.54], [0.0, 8.92, 20.45], [0.0, 2.34, 21.39], [0.0, 5.1, 22.36], [0.0, 7.96, 23.34], [2.98, 7.97, 2.09], [2.98, 5.11, 3.06], [2.98, 2.36, 4.04], [2.98, 8.94, 4.98], [2.98, 6.13, 5.88], [2.98, 3.32, 6.88], [2.98, 0.49, 7.8], [2.97, 7.1, 8.79], [2.97, 4.38, 9.69], [2.97, 1.46, 10.63], [2.98, 5.03, 12.72], [2.99, 8.08, 13.8], [2.98, 1.43, 14.75], [2.98, 4.28, 15.74], [2.98, 7.04, 16.67], [2.98, 0.45, 17.63], [2.98, 3.29, 18.55], [2.98, 6.1, 19.55], [2.98, 8.92, 20.45], [2.98, 2.34, 21.39], [2.98, 5.1, 22.36], [2.98, 7.96, 23.34], [5.96, 7.97, 2.09], [5.96, 5.11, 3.07], [5.96, 2.36, 4.04], [5.96, 8.94, 4.98], [5.96, 6.13, 5.89], [5.96, 3.32, 6.88], [5.95, 0.5, 7.78], [5.95, 7.08, 8.73], [5.96, 4.33, 9.68], [5.95, 1.46, 10.66], [5.98, 8.1, 11.43], [5.96, 5.07, 12.71], [5.96, 8.07, 13.97], [5.96, 1.43, 14.78], [5.96, 4.3, 15.76], [5.96, 7.05, 16.71], [5.96, 0.46, 17.63], [5.96, 3.29, 18.55], [5.96, 6.1, 19.55], [5.96, 8.93, 20.45], [5.96, 2.34, 21.39], [5.96, 5.1, 22.36], [5.96, 7.96, 23.34], [-0.04, 8.14, 11.38]], "top_of_the_easiest_route_A": [[1.49, 8.92, 0.0], [1.49, 6.07, 1.3], [1.49, 3.24, 1.94], [1.49, 3.24, 23.49], [1.49, 6.07, 24.12], [4.47, 8.92, 0.0], [4.47, 6.07, 1.3], [4.47, 3.24, 1.94], [4.47, 3.24, 23.49], [4.47, 6.07, 24.12], [7.45, 8.92, 0.0], [7.45, 6.07, 1.3], [7.45, 3.24, 1.94], [7.45, 3.24, 23.49], [7.45, 6.07, 24.12], [0.0, 4.36, 0.0], [0.0, 1.32, 1.29], [0.0, 1.32, 24.13], [2.98, 4.36, 0.0], [2.98, 1.32, 1.29], [2.98, 1.32, 24.13], [5.96, 4.36, 0.0], [5.96, 1.32, 1.29], [5.96, 1.32, 24.13], [1.49, 0.46, 3.07], [1.49, 7.08, 3.98], [1.5, 4.23, 4.96], [1.5, 1.44, 5.88], [1.5, 8.03, 6.87], [1.5, 5.26, 7.78], [1.5, 2.41, 8.74], [1.51, 9.01, 9.71], [1.47, 6.25, 10.87], [1.5, 3.4, 11.4], [1.46, 0.74, 12.58], [1.48, 3.27, 14.01], [1.46, 5.94, 14.78], [1.47, 8.99, 15.88], [1.48, 2.31, 16.68], [1.48, 5.17, 17.66], [1.48, 7.96, 18.58], [1.48, 1.39, 19.55], [1.48, 4.18, 20.47], [1.48, 7.04, 21.45], [1.49, 0.44, 22.36], [4.47, 0.46, 3.07], [4.47, 7.08, 3.98], [4.47, 4.23, 4.96], [4.48, 1.44, 5.89], [4.48, 8.03, 6.86], [4.48, 5.26, 7.78], [4.48, 2.41, 8.74], [4.47, 9.01, 9.68], [4.47, 6.23, 10.83], [4.48, 3.4, 11.41], [4.46, 0.54, 12.69], [4.46, 3.3, 14.01], [4.41, 6.18, 14.63], [4.41, 8.9, 15.69], [4.47, 2.29, 16.66], [4.46, 5.18, 17.65], [4.46, 7.96, 18.56], [4.47, 1.39, 19.55], [4.46, 4.18, 20.47], [4.46, 7.04, 21.45], [4.47, 0.44, 22.37], [7.45, 0.46, 3.07], [7.45, 7.08, 3.98], [7.45, 4.23, 4.96], [7.45, 1.44, 5.89], [7.46, 8.03, 6.86], [7.46, 5.26, 7.78], [7.45, 2.41, 8.74], [7.49, 9.01, 9.69], [7.49, 6.25, 10.84], [7.45, 3.4, 11.41], [7.48, 0.52, 12.68], [7.42, 3.29, 14.01], [7.46, 6.16, 14.65], [7.47, 8.9, 15.68], [7.42, 2.29, 16.66], [7.43, 5.18, 17.65], [7.43, 7.96, 18.56], [7.43, 1.39, 19.55], [7.44, 4.18, 20.47], [7.44, 7.04, 21.45], [7.44, 0.44, 22.37], [0.0, 7.97, 2.08], [0.0, 5.12, 3.07], [0.0, 2.37, 4.03], [0.01, 8.96, 4.97], [0.01, 6.15, 5.89], [0.01, 3.34, 6.86], [0.01, 0.52, 7.78], [0.02, 7.12, 8.78], [0.01, 4.38, 9.67], [0.0, 1.5, 10.61], [0.0, 5.03, 12.76], [1.55, 8.02, 13.76], [-0.01, 1.36, 14.76], [-0.03, 4.24, 15.78], [-0.01, 7.04, 16.66], [-0.03, 0.44, 17.66], [-0.01, 3.27, 18.56], [-0.01, 6.09, 19.55], [-0.01, 8.91, 20.46], [-0.0, 2.33, 21.4], [-0.0, 5.09, 22.36], [-0.0, 7.96, 23.34], [2.98, 7.97, 2.08], [2.98, 5.12, 3.07], [2.98, 2.37, 4.03], [2.98, 8.96, 4.97], [2.98, 6.15, 5.88], [2.99, 3.34, 6.86], [2.99, 0.52, 7.77], [2.99, 7.11, 8.74], [2.99, 4.37, 9.67], [3.0, 1.51, 10.61], [2.98, 8.15, 11.52], [2.97, 5.06, 12.75], [2.96, 1.35, 14.75], [2.98, 4.24, 15.78], [2.96, 7.03, 16.66], [2.98, 0.44, 17.66], [2.98, 3.27, 18.56], [2.97, 6.09, 19.55], [2.98, 8.91, 20.46], [2.97, 2.33, 21.4], [2.98, 5.09, 22.36], [2.98, 7.96, 23.34], [5.96, 7.97, 2.08], [5.96, 5.12, 3.07], [5.96, 2.37, 4.03], [5.96, 8.96, 4.97], [5.97, 6.15, 5.88], [5.97, 3.34, 6.86], [5.97, 0.52, 7.78], [5.98, 7.11, 8.72], [5.97, 4.37, 9.67], [5.97, 1.51, 10.63], [6.0, 8.15, 11.44], [5.96, 5.1, 12.76], [5.94, 8.02, 13.99], [5.94, 1.37, 14.74], [5.94, 4.25, 15.76], [5.94, 7.03, 16.7], [5.95, 0.43, 17.64], [5.95, 3.27, 18.56], [5.95, 6.09, 19.55], [5.95, 8.91, 20.46], [5.95, 2.34, 21.4], [5.95, 5.1, 22.36], [5.95, 7.96, 23.34], [0.05, 8.2, 11.5]]}, "run_times": ["search for forms and paths on the learned potential PET-MAD (155 atoms): 3,240 s on 16 vCPUs (AMD EPYC 9755).", "force constants on the learned potential PET-MAD, from which DFT's optimiser starts, 9 runs (155 atoms): 40 to 113 s each on 8 vCPUs (AMD EPYC 9755).", "r²SCAN relaxations of forms, paths and saddles in the DFT code, 9 runs (155 atoms): 17 to 81 s each on one H100.", "search for forms and paths on the learned potential PET-MAD, 6 runs (127 to 155 atoms): 2 to 392 s each on 8 vCPUs (AMD EPYC, AMD EPYC 9755, Intel Xeon).", "r²SCAN single point, with a search for lower electronic states, in the DFT code, 16 runs (127 to 156 atoms): 27 to 63 s each on one H100.", "PBEsol stresses of the perfect crystal, for its lattice, in the DFT code (2 atoms): 10 s on 16 vCPUs (AMD EPYC).", "PBEsol single point, with a search for lower electronic states, in the DFT code, 5 runs (127 to 155 atoms): 18 to 27 s each on one H100.", "RPBE stresses of the perfect crystal, for its lattice, in the DFT code (2 atoms): 8 s on 16 vCPUs (AMD EPYC).", "RPBE single point, with a search for lower electronic states, in the DFT code, 5 runs (127 to 155 atoms): 19 to 32 s each on one H100.", "PBEsol single point, with a search for lower electronic states, in the DFT code (156 atoms): 18 s on one H200.", "RPBE single point, with a search for lower electronic states, in the DFT code (156 atoms): 21 s on one H200.", "r²SCAN relaxations of forms, paths and saddles in the DFT code, 5 runs (127 atoms): 636 to 1,329 s each on 8 vCPUs (AMD EPYC 9755).", "PBEsol single point, with a search for lower electronic states, in the DFT code (128 atoms): 87 s on 16 vCPUs (AMD EPYC).", "RPBE single point, with a search for lower electronic states, in the DFT code (128 atoms): 80 s on 16 vCPUs (AMD EPYC)."]}